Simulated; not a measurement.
{"material": "ZrGa₂ on SiGe(110)", "family": "metallic compounds on silicon and germanium", "design": {"semiconductor": "SiGe", "face": "(110)", "contact": "ZrGa2"}, "name": "ZrGa₂ on SiGe(110)", "semiconductor": "SiGe", "semiconductor_face": "(110)", "contact": "ZrGa2", "contact_structure": "relaxed from COD 1522709", "contact_space_group": "Cmmm", "spin": "none, so any magnetic order is left out", "terminating_element": null, "segregated_element": null, "method": "Periodic cells of alternating semiconductor and contact, each with two interfaces and its own orientation of the contact, which takes the strain. The learned potential PET-MAD chose each cell's endings and arrangement. Our DFT code then relaxed all but the semiconductor's middle in r²SCAN (PAW, 480 eV). A barrier joins r²SCAN's Fermi level to the bulk's HSE06 band edges through the electrostatic potential in that middle, with spin–orbit coupling in the valence edge. It and the interface energy are means of the cell's two interfaces. The interface energy is against the bulk semiconductor and the strained contact, whose strain energy is the learned potential's, at the chemical potentials given, which are in the middle of any range that is left free, and against the pure element for any added atoms. That with no reservoir has each cell at the potentials that favour it least, of those that the two crystals allow. A relaxation has settled once its forces are under 0.12 eV/Å and the next step promises under 0.03 eV, or once they are under 0.35 eV/Å and two steps have gained under 0.03 eV.", "check_against_measurements": {"summary": "This method failed its comparison with measurements on such contacts. Against published barriers of 12 compound contacts on Si and Ge, half of them sputtered nitrides and most with one reading, it was 0.30 eV off (root mean square). The difference between two contacts was 0.36 eV off, which is worse than the 0.26 eV of predicting none, and had the right sign in only 7 of 18 pairs that differ by 0.2 eV or more. Three of the nitrides, including the worst miss, had an amorphous layer at the interface, which the calculation lacks, but it fails without them too. SiGe and interface energies are unchecked. So these values are this method's, and aren't known to be a real contact's.", "properties": {}}, "notes": ["with one cell, the barrier is that of the arrangement found, and another search could give a different one", "every interface is clean and at 0 K; the search lets the outer 3 to 4 Å of each crystal mix, which for a reactive metal can take up most or all of the contact, as that may be only 11 Å thick", "the search is short and can miss the lowest arrangement, and the barriers have no image lowering or band bending", "the k-mesh is shifted to leave out the zone's centre, so states at a band's very edge aren't sampled; a negative barrier means that the Fermi level lies in the band, and its size is rough", "VASP supplied the band edges' small steps from the k-mesh to the true extrema, and the spin–orbit shift", "SiGe is an ordered crystal, which stands for the alloy with equal parts"], "electron_barrier_eV": 0.58, "hole_barrier_eV": 0.46, "hse06_band_gap_eV": 1.03, "interface_energy_J_per_m2": 0.61, "interface_energy_with_no_reservoir_J_per_m2": 1.31, "values_are": "means over the cells", "cells_without_a_result": 0, "barrier_standard_error_eV": 0.14, "barrier_standard_error_is": "from the 0.14 eV by which such a contact's cells usually scatter", "chemical_potentials_against_the_elements_eV": {"Si": 0.01, "Ge": 0.01, "Zr": -0.94, "Ga": -0.46}, "cells": [{"contact_face": "(010)", "contact_strains_percent": [3.0, -3.8], "area_angstrom2": 65.2, "formula": "Ga40Ge43Si42Zr26", "electron_barrier_eV": 0.58, "hole_barrier_eV": 0.46, "interface_energy_J_per_m2": 0.61, "rough_electron_barriers_at_the_semiconductors_upper_and_lower_faces_from_the_field_in_its_middle_eV": [0.66, 0.49], "k_mesh": [6, 2, 1], "largest_force_eV_per_angstrom": 0.095, "relaxation_settled": true, "thickest_mixed_layer_angstrom": 0.5, "contact_atoms": 66, "contact_atoms_over_3.6_angstrom_from_the_semiconductors": 49, "structure_from_the_learned_potential": {"lattice_angstrom": [[0.0, 5.545, 0.0], [-11.762, 0.0, 0.0], [-3.813, 1.437, 45.933]], "species": ["Zr", "Zr", "Zr", "Zr", "Ga", "Ga", "Ga", "Ga", "Ga", "Ga", "Ga", "Ga", "Zr", "Zr", "Zr", "Zr", "Ge", "Si", "Ge", "Zr", "Ge", "Si", "Si", "Ge", "Si", "Si", "Ge", "Ge", "Ge", "Si", "Ge", "Si", "Si", "Ge", "Ge", "Si", "Si", "Si", "Ge", "Si", "Ge", "Ge", "Si", "Si", "Si", "Ge", "Ge", "Ge", "Si", "Si", "Si", "Ge", "Ge", "Ge", "Si", "Si", "Si", "Ge", "Ge", "Ge", "Si", "Si", "Si", "Ge", "Ge", "Ge", "Si", "Si", "Si", "Ge", "Ge", "Ge", "Si", "Si", "Si", "Ge", "Ge", "Ge", "Si", "Si", "Si", "Ge", "Ge", "Ge", "Ge", "Ge", "Si", "Ge", "Si", "Si", "Si", "Ge", "Si", "Ge", "Si", "Ge", "Zr", "Ge", "Ge", "Si", "Ge", "Si", "Si", "Zr", "Zr", "Zr", "Zr", "Ga", "Ga", "Ga", "Ga", "Ga", "Ga", "Ga", "Ga", "Zr", "Zr", "Zr", "Zr", "Ga", "Ga", "Ga", "Ga", "Ga", "Ga", "Ga", "Ga", "Zr", "Zr", "Zr", "Zr", "Ga", "Ga", "Ga", "Ga", "Ga", "Ga", "Ga", "Ga", "Zr", "Zr", "Zr", "Zr", "Ga", "Ga", "Ga", "Ga", "Ga", "Ga", "Ga", "Ga"], "cartesian_positions_angstrom": [[-2.168, 4.823, -18.841], [-5.12, 1.957, -18.769], [-8.039, 4.785, -18.754], [-10.983, 2.141, -18.762], [-8.033, 2.024, -18.447], [-5.082, 4.721, -18.401], [-11.013, 4.924, -18.35], [-2.158, 2.049, -18.328], [-0.788, 3.593, -16.663], [-9.406, 0.788, -16.666], [-3.52, 0.503, -16.641], [-6.62, 3.211, -16.607], [-3.773, 3.245, -16.039], [-9.681, 3.618, -15.993], [-6.396, 0.339, -15.968], [-0.484, 0.881, -15.956], [-8.01, 1.995, -14.508], [-4.258, 5.067, -14.014], [-5.178, 1.895, -14.016], [-1.547, 4.161, -14.01], [-2.442, 1.393, -13.988], [-8.297, 5.041, -14.008], [-10.71, 5.2, -13.938], [-10.555, 2.052, -13.842], [-5.811, 2.729, -11.844], [-2.006, 2.673, -11.819], [-7.836, 4.06, -11.834], [-3.919, 4.191, -11.746], [-11.701, 4.251, -11.71], [-9.862, 2.76, -11.652], [-5.883, 1.366, -9.862], [-7.822, 5.49, -9.875], [-3.906, 5.571, -9.813], [-1.955, 1.413, -9.774], [-9.782, 1.328, -9.769], [-0.017, 5.578, -9.749], [-5.878, 2.755, -7.881], [-9.781, 2.762, -7.839], [-7.824, 4.154, -7.869], [-1.967, 2.799, -7.824], [-3.928, 4.17, -7.855], [-11.751, 4.148, -7.826], [0.007, 0.003, -5.877], [-7.833, -0.008, -5.895], [-3.928, -0.0, -5.884], [-1.961, 1.381, -5.882], [-9.79, 1.383, -5.876], [-5.88, 1.392, -5.894], [-9.802, 2.772, -3.921], [-5.881, 2.772, -3.921], [-1.96, 2.772, -3.921], [0.0, 4.158, -3.921], [-7.841, 4.158, -3.921], [-3.921, 4.158, -3.921], [-7.841, 0.0, -1.96], [-3.921, 0.0, -1.96], [0.0, 0.0, -1.96], [-9.802, 1.386, -1.96], [-5.881, 1.386, -1.96], [-1.96, 1.386, -1.96], [-5.881, 2.772, 0.0], [-1.96, 2.772, 0.0], [-9.802, 2.772, 0.0], [-7.841, 4.158, 0.0], [-3.921, 4.158, 0.0], [0.0, 4.158, 0.0], [-3.921, 0.0, 1.96], [0.0, 0.0, 1.96], [-7.841, 0.0, 1.96], [-5.881, 1.386, 1.96], [-1.96, 1.386, 1.96], [-9.802, 1.386, 1.96], [-1.96, 2.772, 3.921], [-9.802, 2.772, 3.921], [-5.881, 2.772, 3.921], [-3.921, 4.158, 3.921], [0.0, 4.158, 3.921], [-7.841, 4.158, 3.921], [-0.007, -0.013, 5.884], [-7.846, 0.017, 5.878], [-3.919, -0.002, 5.891], [-1.967, 1.382, 5.889], [-9.806, 1.382, 5.88], [-5.876, 1.398, 5.888], [-0.011, 4.08, 7.801], [-7.864, 4.16, 7.83], [-5.877, 2.835, 7.819], [-3.899, 4.177, 7.874], [-9.8, 2.737, 7.863], [-1.98, 2.731, 7.881], [-0.033, 5.442, 9.73], [-5.851, 1.473, 9.74], [-3.954, 5.58, 9.836], [-9.89, 1.33, 9.815], [-7.751, 5.468, 9.854], [-1.92, 1.345, 9.848], [-8.037, 1.579, 11.966], [-0.107, 4.507, 11.938], [-4.478, 4.687, 11.993], [-5.36, 2.348, 11.994], [-7.143, 4.313, 11.997], [-1.326, 2.306, 12.008], [-10.67, 2.373, 12.024], [-3.065, 3.328, 13.884], [-9.121, 3.672, 13.975], [-5.919, 0.571, 14.025], [-0.044, 0.767, 14.027], [-3.002, 0.611, 14.513], [-8.896, 0.853, 14.59], [-6.068, 3.365, 14.626], [-0.144, 3.504, 14.685], [-4.492, 4.803, 16.278], [-1.594, 2.077, 16.328], [-10.395, 4.921, 16.344], [-7.469, 2.08, 16.359], [-4.515, 2.037, 16.752], [-1.587, 4.862, 16.764], [-7.462, 4.859, 16.768], [-10.378, 2.133, 16.787], [-3.046, 3.462, 18.676], [-0.124, 0.732, 18.69], [-8.908, 3.472, 18.712], [-6.003, 0.714, 18.693], [-0.086, 3.509, 18.706], [-8.938, 0.694, 18.715], [-5.953, 3.495, 18.69], [-3.051, 0.69, 18.708], [-1.579, 4.861, 20.629], [-10.4, 2.087, 20.636], [-7.447, 4.857, 20.632], [-4.512, 2.09, 20.623], [-1.574, 2.092, 21.028], [-10.396, 4.86, 21.031], [-7.45, 2.086, 21.017], [-4.512, 4.863, 21.029], [-0.104, 3.479, 22.896], [-8.917, 0.693, 22.884], [-5.979, 3.482, 22.879], [-3.044, 0.714, 22.884], [-3.034, 3.486, 23.289], [-0.103, 0.707, 23.287], [-8.93, 3.462, 23.282], [-5.981, 0.712, 23.283], [-4.526, 2.158, 25.228], [-1.541, 4.86, 25.22], [-10.433, 2.104, 25.226], [-7.446, 4.819, 25.215], [-1.591, 2.083, 25.232], [-10.348, 4.888, 25.214], [-7.481, 2.059, 25.201], [-4.467, 4.925, 25.194]]}, "structure_relaxed_in_r2scan": {"lattice_angstrom": [[0.0, 5.545, 0.0], [-11.762, 0.0, 0.0], [-3.802, 1.431, 45.865]], "species": ["Zr", "Zr", "Zr", "Zr", "Ga", "Ga", "Ga", "Ga", "Ga", "Ga", "Ga", "Ga", "Zr", "Zr", "Zr", "Zr", "Ge", "Si", "Ge", "Zr", "Ge", "Si", "Si", "Ge", "Si", "Si", "Ge", "Ge", "Ge", "Si", "Ge", "Si", "Si", "Ge", "Ge", "Si", "Si", "Si", "Ge", "Si", "Ge", "Ge", "Si", "Si", "Si", "Ge", "Ge", "Ge", "Si", "Si", "Si", "Ge", "Ge", "Ge", "Si", "Si", "Si", "Ge", "Ge", "Ge", "Si", "Si", "Si", "Ge", "Ge", "Ge", "Si", "Si", "Si", "Ge", "Ge", "Ge", "Si", "Si", "Si", "Ge", "Ge", "Ge", "Si", "Si", "Si", "Ge", "Ge", "Ge", "Ge", "Ge", "Si", "Ge", "Si", "Si", "Si", "Ge", "Si", "Ge", "Si", "Ge", "Zr", "Ge", "Ge", "Si", "Ge", "Si", "Si", "Zr", "Zr", "Zr", "Zr", "Ga", "Ga", "Ga", "Ga", "Ga", "Ga", "Ga", "Ga", "Zr", "Zr", "Zr", "Zr", "Ga", "Ga", "Ga", "Ga", "Ga", "Ga", "Ga", "Ga", "Zr", "Zr", "Zr", "Zr", "Ga", "Ga", "Ga", "Ga", "Ga", "Ga", "Ga", "Ga", "Zr", "Zr", "Zr", "Zr", "Ga", "Ga", "Ga", "Ga", "Ga", "Ga", "Ga", "Ga"], "cartesian_positions_angstrom": [[-2.197, 4.818, -18.86], [-5.138, 1.978, -18.779], [-8.042, 4.806, -18.751], [-10.999, 2.146, -18.756], [-8.05, 2.043, -18.4], [-5.099, 4.751, -18.353], [-11.029, 4.925, -18.324], [-2.164, 2.034, -18.264], [-0.812, 3.59, -16.681], [-9.439, 0.765, -16.633], [-3.559, 0.52, -16.674], [-6.616, 3.294, -16.639], [-3.735, 3.259, -16.001], [-9.657, 3.586, -16.002], [-6.425, 0.442, -15.94], [-0.498, 0.869, -15.899], [-8.028, 2.032, -14.459], [-4.318, 5.004, -14.016], [-5.07, 1.89, -13.956], [-1.526, 4.138, -13.989], [-2.422, 1.361, -13.878], [-8.257, 4.968, -14.049], [-10.713, 5.163, -13.947], [-10.612, 2.061, -13.844], [-5.767, 2.719, -11.794], [-2.017, 2.694, -11.776], [-7.812, 4.038, -11.856], [-3.915, 4.222, -11.731], [-11.677, 4.264, -11.698], [-9.859, 2.75, -11.662], [-5.88, 1.352, -9.836], [-7.818, 5.475, -9.882], [-3.892, 5.581, -9.788], [-1.947, 1.434, -9.748], [-9.777, 1.318, -9.778], [-0.022, 5.586, -9.74], [-5.879, 2.758, -7.874], [-9.78, 2.758, -7.849], [-7.828, 4.15, -7.873], [-1.965, 2.809, -7.804], [-3.928, 4.171, -7.842], [-11.75, 4.149, -7.825], [0.01, 0.002, -5.875], [-7.835, -0.007, -5.898], [-3.93, 0.002, -5.877], [-1.961, 1.378, -5.877], [-9.792, 1.387, -5.88], [-5.882, 1.394, -5.891], [-9.802, 2.772, -3.921], [-5.881, 2.772, -3.921], [-1.96, 2.772, -3.921], [0.0, 4.158, -3.921], [-7.841, 4.158, -3.921], [-3.921, 4.158, -3.921], [-7.841, 0.0, -1.96], [-3.921, 0.0, -1.96], [0.0, 0.0, -1.96], [-9.802, 1.386, -1.96], [-5.881, 1.386, -1.96], [-1.96, 1.386, -1.96], [-5.881, 2.772, 0.0], [-1.96, 2.772, 0.0], [-9.802, 2.772, 0.0], [-7.841, 4.158, 0.0], [-3.921, 4.158, 0.0], [0.0, 4.158, 0.0], [-3.921, 0.0, 1.96], [0.0, 0.0, 1.96], [-7.841, 0.0, 1.96], [-5.881, 1.386, 1.96], [-1.96, 1.386, 1.96], [-9.802, 1.386, 1.96], [-1.96, 2.772, 3.921], [-9.802, 2.772, 3.921], [-5.881, 2.772, 3.921], [-3.921, 4.158, 3.921], [0.0, 4.158, 3.921], [-7.841, 4.158, 3.921], [-0.0, -0.014, 5.88], [-7.842, 0.02, 5.876], [-3.918, 0.002, 5.886], [-1.964, 1.377, 5.88], [-9.801, 1.382, 5.882], [-5.877, 1.403, 5.893], [-0.005, 4.076, 7.79], [-7.867, 4.176, 7.833], [-5.879, 2.848, 7.822], [-3.895, 4.179, 7.859], [-9.789, 2.738, 7.864], [-1.979, 2.739, 7.85], [-0.044, 5.457, 9.696], [-5.829, 1.488, 9.752], [-3.948, 5.57, 9.814], [-9.904, 1.344, 9.828], [-7.725, 5.482, 9.848], [-1.924, 1.371, 9.815], [-8.053, 1.561, 11.987], [-0.091, 4.576, 11.923], [-4.525, 4.721, 11.978], [-5.336, 2.298, 12.014], [-7.144, 4.32, 11.994], [-1.331, 2.348, 11.968], [-10.685, 2.414, 12.023], [-3.108, 3.296, 13.83], [-9.118, 3.677, 13.942], [-5.916, 0.568, 13.996], [-0.028, 0.796, 14.023], [-2.998, 0.604, 14.609], [-8.888, 0.858, 14.633], [-6.07, 3.375, 14.656], [-0.147, 3.531, 14.695], [-4.484, 4.784, 16.239], [-1.609, 2.093, 16.268], [-10.399, 4.93, 16.274], [-7.458, 2.083, 16.356], [-4.506, 2.035, 16.808], [-1.572, 4.864, 16.823], [-7.47, 4.856, 16.804], [-10.383, 2.144, 16.828], [-3.051, 3.461, 18.697], [-0.114, 0.734, 18.715], [-8.905, 3.469, 18.729], [-6.005, 0.703, 18.713], [-0.091, 3.508, 18.749], [-8.958, 0.685, 18.735], [-5.967, 3.482, 18.726], [-3.045, 0.692, 18.746], [-1.573, 4.863, 20.668], [-10.404, 2.096, 20.68], [-7.456, 4.868, 20.663], [-4.517, 2.09, 20.659], [-1.575, 2.09, 21.017], [-10.402, 4.868, 21.021], [-7.452, 2.095, 21.0], [-4.512, 4.862, 21.008], [-0.105, 3.481, 22.884], [-8.93, 0.7, 22.874], [-5.985, 3.482, 22.867], [-3.043, 0.705, 22.866], [-3.029, 3.477, 23.239], [-0.111, 0.712, 23.234], [-8.931, 3.47, 23.223], [-5.981, 0.714, 23.218], [-4.532, 2.167, 25.179], [-1.535, 4.858, 25.179], [-10.435, 2.104, 25.174], [-7.446, 4.806, 25.163], [-1.587, 2.088, 25.184], [-10.367, 4.878, 25.149], [-7.508, 2.051, 25.125], [-4.454, 4.93, 25.13]]}}], "notes_on_the_results": {"notes": ["the search could add or remove atoms at the chemical potentials given, as if from a reservoir, and the interface energy includes what that gained; had the two crystals been their only source, with pure elements left over, the same cells would give 1.31 J/m², or less if those elements reacted in turn"]}, "run_times": ["structure search with the learned potential PET-MAD (151 atoms): 1,167 s on 16 vCPUs (AMD EPYC).", "r²SCAN relaxation in our DFT code (151 atoms): 206 s on 16 vCPUs (AMD EPYC).", "r²SCAN single point in our DFT code (151 atoms): 779 s on 16 vCPUs (AMD EPYC)."]}